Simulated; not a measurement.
{"formula": "HfPd5Sn", "space_group": "P4/mmm", "property": "Mössbauer parameters", "of": {"nucleus": "119Sn"}, "method": {"name": "r²SCAN", "program": "dft", "known_error": "In our tests its isomer shifts missed 27 measured ones by 0.12 mm/s on average, and its splittings were typically a quarter off, and too large for tin(II)."}, "notes": ["The parameters are for atoms at rest. Velocities are for the γ ray of 23.87 keV. The splitting has the sign of eQVzz, for the excited level's tabulated quadrupole moment Q of −132 mb (Stone, IAEA, INDC(NDS)-0833, 2021).", "The isomer shift is against CaSnO₃ or SnO₂, from the density at the nucleus by a straight line that is fitted to the measured shifts of 27 sites. How well it ranks similar crystals hasn't been tested.", "Spin–orbit coupling is left out, which can move the gradients at and beside Hf and Sn. In our tests it moved some heavy elements' by next to nothing, and Bi's in Bi₂Se₃ by over half."], "structure": {"cell": {"a": 4.039, "c": 7.383}, "sites": [["Hf", "1a", 0, 0, 0], ["Pd", "1c", 0.5, 0.5, 0], ["Pd", "4i", 0, 0.5, 0.2607], ["Sn", "1d", 0.5, 0.5, 0.5]], "relaxed_in": "r²SCAN", "starting_structure": "a guess, made by putting other elements into a known structure and scaling its cell"}, "values": {"sites": {"Sn": {"isomer_shift_mm_per_s": 1.63, "quadrupole_splitting_mm_per_s": 0.34, "Vzz_1e21_V_per_m2": -4.14, "asymmetry": 0, "Vzz_axis": "along c"}}}, "ground_state": {"method": "r²SCAN", "program": "dft", "energy_above_hull_meV_per_atom": 24, "magnetic_order": "none"}, "notes_on_the_results": {"notes": ["By Löwdin's projections, Sn's valence shell holds 1.38 s and 2.82 p electrons, of which the p orbital along the axis of Vzz holds 0.96 electrons, and the two across it 0.93 each on average. These counts move charge from anions to cations, so they compare only between sites with like neighbours, and to about 0.03 electron. In our tests an imbalance of under 0.2 electron followed the gradient poorly. In a few test crystals an s electron was worth about +3.6 mm/s of shift, and a p electron −0.4."]}, "run_times": {"this_property": ["r²SCAN single point with electric field gradients (7 atoms, 3,200 k-points): 13 s on 16 vCPUs (AMD EPYC).", "r²SCAN single point with electric field gradients (7 atoms, 1,452 k-points): 22 s on 4 vCPUs (AMD EPYC).", "r²SCAN single point (7 atoms, 720 k-points): 19 s on 4 vCPUs (AMD EPYC).", "Together these used 6.2 vCPU-minutes."]}}